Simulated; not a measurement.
{"formula": "Y2TiRuSi2", "space_group": "P-4m2", "property": "Mössbauer parameters", "of": {"nucleus": "99Ru"}, "method": {"name": "r²SCAN", "program": "dft", "known_error": "In our tests its isomer shifts missed 11 measured ones by 0.06 mm/s on average, of a range of 1.9."}, "notes": ["The parameters are for atoms at rest. Velocities are for the γ ray of 89.4 keV. The coupling is eQVzz, for the excited level's tabulated quadrupole moment Q of +231 mb (Stone, IAEA, INDC(NDS)-0833, 2021).", "The hyperfine field rests on the calculated magnetic order, leaves out its orbital and dipolar parts, which can be as large, and isn't given as a value. In our tests on two oxides, with parallel spins, it was 0.9 and 2.9 times the measured one.", "The isomer shift is against Ru metal, from the density at the nucleus by a straight line that is fitted to the measured shifts of 11 sites. Four of those are complex ions, which we calculated in salts of our own choice. We haven't compared this nucleus's calculated couplings with measured ones.", "The gradients are those of the magnetic state, whose order, uneven filling of the orbitals or slight distortion can give a site a gradient or an asymmetry that the structure's symmetry forbids."], "caution": "The crystal's structure or ground state is in some doubt; see the notes after the results.", "structure": {"cell": {"a": 3.944, "c": 7.465}, "sites": [["Y", "2g", 0, 0.5, 0.3462], ["Ti", "1a", 0, 0, 0], ["Ru", "1b", 0.5, 0.5, 0], ["Si", "2g", 0, 0.5, 0.7782]], "relaxed_in": "r²SCAN", "starting_structure": "a calculated one from the Open Quantum Materials Database"}, "values": {"sites": {"Ru": {"isomer_shift_mm_per_s": -0.25, "quadrupole_coupling_mm_per_s": 0.0, "Vzz_1e21_V_per_m2": 0.026, "asymmetry": 0, "Vzz_axis": "along c", "contact_hyperfine_field_T": null}}}, "ground_state": {"method": "r²SCAN", "program": "dft", "energy_above_hull_meV_per_atom": 64, "magnetic_order": "ferrimagnetic", "kind_of_order_is_decided_in_this_method": false}, "notes_on_the_results": {"notes": ["At Ru the calculation gives a contact hyperfine field of +3.2 T, counted as positive along the crystal's net spin moment.", "By Löwdin's projections, Ru's d orbitals hold 7.43 electrons, and dxy + dx²−y² − (dxz + dyz)/2 − dz² is +0.06, with z along the axis of Vzz. These counts move charge from anions to cations, so they compare only between sites with like neighbours, and to about 0.03 electron. A positive imbalance makes Vzz more positive, but uneven p orbitals, which aren't counted, often outweigh it.", "The remaining notes are on the crystal's structure and ground state.", "The magnetic order is undecided, since the lowest states are too close to rank with confidence. DFT often gives a metal weak moments that the real one lacks, so this one's may not be real."]}, "run_times": {"this_property": ["r²SCAN single point with electric field gradients, 2 runs (6 atoms, spin-polarised): 30 s (1,536 k-points) and 55 s (3,388 k-points) on 16 vCPUs (AMD EPYC).", "r²SCAN single point (6 atoms, 810 k-points, spin-polarised): 70 s on 4 vCPUs (AMD EPYC).", "Together these used 27 vCPU-minutes."]}}